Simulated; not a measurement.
{"step": "Ir(CH2CHCHCH2)(Cp)* + O* → Ir(CH2CHCHCH)(Cp)* + OH*", "abbreviations": {"Cp": "cyclopentadienyl, C5H5"}, "face": "Ir(100)", "about": "Part of a network of reactions for the thermal atomic layer deposition of Ir on itself. The slab was cut from the crystal at rev-vdW-DF2's lattice (a = 3.859 Å), and is 7.7 Å thick, with its lowest 60% of atoms held. In rev-vdW-DF2 its surface energy is 22% above that of the lowest face that was tried, (111). In rev-vdW-DF2's tests of this slab with Cl, CO and an adatom, a finer k-mesh than the energies' moved an energy of adsorption by up to 0.009 eV (0.5%), a wider cell (where the site was the same) by 0.02 eV (0.9%), and more held layers by 0.06 eV (3.3%), where the percentages are of those energies' mean size. This face is as it was cut. A real clean Ir(100) takes on a denser, nearly hexagonal top layer, which many adsorbates undo, and which wasn't calculated.", "method": "Plane-wave PAW DFT in our DFT code. rev-vdW-DF2 made the structures and vibrations, from starts that learned potentials proposed, and r²SCAN+rVV10, optB88-vdW and RPBE are single points on those structures. optB88-vdW is close kin to rev-vdW-DF2, so their agreement shows little, and RPBE has no dispersion, so it binds large fragments too weakly. A star marks what is adsorbed. Each fragment is alone in its cell on a clean face, where a film that grows is crowded and rough. Energies are electronic, with no zero-point energy unless they say so. The slab is Ir125, with its lowest 75 atoms held, in a cell of 1.86 nm² by 27.5 Å, with a dipole correction. Its k-mesh is 2×2 shifted for structures and 3×3 shifted for energies, which are extrapolated from a Gaussian smearing of 0.2 eV. Each energy had a search for lower electronic states. rev-vdW-DF2's also tested for a magnet, and the other methods have spin only where it found one. Wavenumbers are with the slab held still, so by the reduced mass the stretch of a bond to one of its atoms is too low, by up to about half where that atom is much the lighter. Reactants and products are each at their lowest found, and apart, from runs that aren't among those timed here. For a metal complex that any cycle doses, a whole silane, H2, O2, O3 and N2O, that is only among the forms in which it lands from the gas. Atoms count as bonded within 1.22 times the sum of their covalent radii plus 0.1 Å, and hollows of different stacking aren't told apart.", "search": "The learned potential PET-MAD began 18 scans and 40 guesses with the bonds half made, and refined the lowest, which it also tried at 24 other places. Another learned potential climbed from 32 copies of the lowest tops. DFT tried 3 of the lowest paths, and a lower one may exist. Moves between sites and conformers are taken to be faster than the step. One calculator jumped between all these structures, which is the likely cause of any warning on its trajectory's energy.", "known_errors": ["Against 15 barriers of small molecules on Ru, Rh, Ir and NiAl, derived from measurements (three are those of functionals that match molecular beams, one of them RPBE), the mean absolute error was 0.41 eV (46% of the mean size) in rev-vdW-DF2, 0.50 (55%) in r²SCAN+rVV10, 0.35 (39%) in optB88-vdW and 0.16 (18%) in RPBE. On average rev-vdW-DF2 put the 7 from the gas 0.56 eV (77%) too low, the 5 splittings on the surface 0.29 eV (31%) too low and the 3 recombinations 0.28 eV (22%) too high. In rev-vdW-DF2, 29 differences between them of over 0.2 eV (0.87 on average) were 58% off, and 86% had the right sign. So rev-vdW-DF2 missed our pass mark (0.2 eV and 25%, with differences under 50% off and 85% right in sign). RPBE met it. Trends between faces are barely tested. No measured case had a halogen, a precursor or a large ligand, or was on Mo or a silicide.", "In all 26 whole reactions that were checked against tabulated enthalpies (of metal halides, carbonyls and RuO₄), all four methods put the way from the gaseous precursor to the film too far uphill, by a mean 1.6 to 1.9 eV a molecule (47% to 57% of the mean size). Their spread doesn't show this error, and how it's shared among the steps is unknown.", "A random 162 steps were searched again on PET-MAD alone, about three times as hard and from another seed. In rev-vdW-DF2 its top was over 0.1 eV lower (about 14% of a typical barrier) in 24, and that much higher in 11. Only 10 of the lower ones were converged saddles that lead to the products, and those were at most 0.5 eV lower.", "As a test of the program alone, VASP made r²SCAN+rVV10 single points on the same structures for 1099 steps of smaller fragments without spin. Its barriers differed from our DFT code's by a mean 0.004 eV (0.6% of their mean size), and by at most 0.03."], "outcome": "On the lowest proposed path DFT couldn't converge this step's saddle, so the barrier is only an estimate, which may be too high or too low. The top is no stationary point: DFT relaxed it with its reacting coordinates held where PET-MAD's path was highest, and with springs on any other bond within the adsorbate that was about to part. ", "reaction_energy_eV": {"rev-vdW-DF2": -3.95, "r²SCAN+rVV10": -4.28, "optB88-vdW": -3.73, "RPBE": -2.73, "range": "1.55 eV, 42% of their mean size (0.55 eV without RPBE)", "signs": "agree"}, "in_rev-vdW-DF2": {"apart": {"Ir(CH2CHCHCH2)(Cp)*": "C to 1 Ir (×5)", "O*": "O to 2 Ir", "Ir(CH2CHCHCH)(Cp)*": "Ir to 4 Ir; C to 1 Ir (×8)", "OH*": "O to 2 Ir"}, "at_the_top": {"bonds_to_the_slab_Å": {"C9–Ir(s)": [2.09], "O22–Ir(s)": [1.99, 2.01]}, "own_bonds_Å": {"Ir1–C2": 2.14, "Ir1–C5": 2.13, "C2–C5": 1.44, "Ir1–C7": 2.12, "C5–C7": 1.43, "Ir1–C9": 2.33, "C7–C9": 1.47, "C9–H11": 1.34, "Ir1–C12": 2.2, "Ir1–C14": 2.15, "C12–C14": 1.45, "Ir1–C16": 2.21, "C14–C16": 1.44, "Ir1–C18": 2.25, "C16–C18": 1.43, "Ir1–C20": 2.28, "C12–C20": 1.43, "C18–C20": 1.43}, "bader_charge_e": -0.34, "bader_charges_e": {"Ir1": 0.6, "C2": -0.1, "C5": -0.08, "C7": -0.09, "C9": -0.33, "C12": -0.08, "C14": -0.1, "C16": -0.09, "C18": -0.09, "C20": -0.09, "O22": -0.85}, "work_function_eV": {"clean": 5.81, "with_it": 4.54}, "d_band_centre_of_the_bonded_atoms_when_clean_eV": -2.03, "largest_move_of_a_slab_atom_Å": 0.12, "wavenumbers_cm-1": "1040i 30 31 45 53 70 126 139 204 210 309 319 341 368 370 419 436 453 489 556 577 586 608 706 794 803 807 812 817 819 859 863 898 905 914 932 957 980 983 995 1029 1037 1043 1099 1104 1144 1160 1237 1292 1327 1337 1352 1386 1388 1404 1451 2918 3020 3035 3073 3076 3099 3110 3136 3149 3165"}}, "notes": ["Ir(CH2CHCHCH2)(Cp)* is taken as it lands from the gas, with no full bond from its Ir to the slab. A form with one may be much lower, and may be the one in which it lands on another face.", "Whatever has over nine atoms other than H is in a wider cell than the rest. Each energy is taken against its own cell's clean slab."], "doubts": ["Some of these results are doubtful; see the notes after them."], "notes_on_the_results": {"doubts": ["Ir(CH2CHCHCH)(Cp)* has a ring that lies on the slab, and holds its Ir by only one carbon, so it's well on the way to splitting."]}, "run_times": ["a search for a fragment's poses with the learned potential PET-MAD (146 atoms): 1,692 s on 16 vCPUs (AMD EPYC).", "a search for a step's saddles with the learned potential PET-MAD (147 atoms): 2,777 s on 16 vCPUs (AMD EPYC).", "rev-vdW-DF2 search for a saddle and its ends in our DFT code, with the learned potential PET-MAD choosing the steps, 2 runs (147 atoms): 6,284 to 9,929 s each on 16 vCPUs (AMD EPYC, Intel Xeon).", "rev-vdW-DF2 relaxation of a slab in our DFT code (125 atoms): 186 s on 16 vCPUs (Intel Xeon).", "a run of our DFT code that needed more memory, 2 runs (125 to 147 atoms): 294 to 365 s each on 16 vCPUs (AMD EPYC, Intel Xeon).", "rev-vdW-DF2 single point on a slab in our DFT code, with a search for lower electronic states, 2 runs (125 to 147 atoms): 600 to 1,316 s each on 32 vCPUs (Intel Xeon).", "r²SCAN+rVV10 single point on a slab in our DFT code, with a search for lower electronic states, 2 runs (125 to 147 atoms): 524 to 942 s each on 16 vCPUs (AMD EPYC).", "optB88-vdW single point on a slab in our DFT code, with a search for lower electronic states, 2 runs (125 to 147 atoms): 178 to 395 s each on 16 vCPUs (AMD EPYC, Intel Xeon).", "RPBE single point on a slab in our DFT code, with a search for lower electronic states, 2 runs (125 to 147 atoms): 165 to 239 s each on 16 vCPUs (AMD EPYC, Intel Xeon).", "rev-vdW-DF2 single point on a slab in our DFT code, with a search for lower electronic states (125 atoms): 92 s on 16 vCPUs (AMD EPYC).", "searches for saddles and their ends with a learned potential, and not DFT (147 atoms): 22 s on one shared H100.", "rev-vdW-DF2 force constants of an adsorbate by finite differences in our DFT code, 4 runs (147 atoms): 1,743 to 4,492 s each on 16 vCPUs (AMD EPYC, Intel Xeon)."]}